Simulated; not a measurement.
{"formula": "Ba3WO6", "space_group": "C2/m", "property": "lattice thermal conductivity", "of": {"temperature_K": 300}, "method": {"name": "harmonic phonons by finite displacements in r²SCAN", "program": "Our DFT code for the forces and phonopy 4.13 for the interpolation, with our own scripts for the force constants and sums", "known_error": "In our tests of r²SCAN, 11 of 136 crystals with a measured structure had an imaginary mode, and in 7 crystals whose lowest mode was at 20i to 73i cm⁻¹, VASP's lay within 9 cm⁻¹ of it."}, "notes": ["Wavevectors q are in the reciprocal axes of the conventional cell.", "The values leave out spin–orbit coupling.", "The remaining notes are on the crystal's structure and ground state.", "In a wide-gap oxide of Ti, V, Nb, Ta, Mo or W, the gap in r²SCAN is typically 0 to 15% below the measured edge of absorption, by our tests."], "caution": "Some of these results are doubtful; see the notes after them.", "values": {"conductivity_W_per_m_K": null}, "structure": {"cell": {"a": 10.536, "b": 6.11, "c": 6.317, "beta": 123.55}, "sites": [["Ba", "2a", 0, 0, 0], ["Ba", "4i", 0.2435, 0, 0.7283], ["W", "2d", 0, 0.5, 0.5], ["O", "4i", 0.2951, 0, 0.1988], ["O", "8j", 0.0583, 0.2774, 0.3519]], "relaxed_in": "r²SCAN", "starting_structure": "a calculated one from the Alexandria database"}, "ground_state": {"method": "r²SCAN", "program": "our DFT code", "energy_above_hull_meV_per_atom": 30, "magnetic_order": "none"}, "notes_on_the_results": {"notes": ["No conductivity was calculated, since the Boltzmann equation needs every phonon to be real.", "There are imaginary modes at 3 of the 6 wavevectors that were calculated. The lowest calculated mode is 41i cm⁻¹ at q = (0, 0, 1/2). It has 52% of its kinetic energy on O and 48% on Ba. O moves furthest. So the crystal would distort at 0 K, unless zero-point motion prevents it. Heat can make such a structure stable, which harmonic phonons can't show.", "The remaining notes are on the crystal's structure and ground state.", "The crystal lies 30 meV per atom above another structure of this formula, one built by analogy with a form of Sr₃WO₆, in space group P1."]}, "run_times": {"this_property": ["Our DFT code, r²SCAN single point, 23 runs (10 atoms, 128 k-points): 12 to 32 s each on 4 vCPUs (AMD EPYC), summing to 9.3 min.", "Our DFT code, r²SCAN single point, 64 runs (20 atoms, 64 k-points): 10 to 24 s each on 16 vCPUs (AMD EPYC), summing to 15 min.", "Our DFT code, r²SCAN DFPT permittivity and Born charges with their ground state (10 atoms, 48 k-points, further k-points of its own for the field's response): 14 s on 16 vCPUs (AMD EPYC).", "phonopy, phonon spectrum and thermal properties from given force constants (10 atoms): 2 s on 4 vCPUs (Intel Xeon).", "phonopy, phonon density of states from given force constants (10 atoms): 2 s on 4 vCPUs (Intel Xeon).", "Together these used 4.8 vCPU-hours."]}}